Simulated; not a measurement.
{"formula": "Ta4RhIr3", "space_group": "Pmmm", "property": "Bader charges", "method": {"name": "r²SCAN, with Bader's analysis of the density", "program": "our DFT code", "known_error": "In our tests on over 100 crystals, our DFT code's and VASP's mean charges of an element differed by 0.01 e in the median, and by about 0.3 e at most, in perchlorates, where our DFT code's match a calculation with all the electrons."}, "notes": ["Sites are numbered by element in the order of the structure's list, and are given only where an element's atoms differ by 0.05 e or more.", "A Bader charge is not an oxidation state: in a salt it's usually smaller, and in an alloy it also counts how the atoms share the space.", "Our own script averages the atoms' charges, and gives any maximum of the density on a bond between two like atoms of a non-metal or metalloid to those atoms.", "Electrons between the atoms, as in an electride, count as an atom's unless the density has a maximum there.", "The values leave out spin–orbit coupling."], "values": {"mean_charges_e": {"Ta": 1.26, "Rh": -0.93, "Ir": -1.37}, "charges_of_unlike_sites_e": {"Ta1": 1.22, "Ta2": 1.3, "Ta3": 1.26, "Ir1": -1.32, "Ir2": -1.39}, "mean_basin_volumes_Å3": {"Ta": 13.0, "Rh": 16.8, "Ir": 19.1}}, "structure": {"cell": {"a": 3.836, "b": 4.058, "c": 8.111}, "sites": [["Ta", "1a", 0, 0, 0], ["Ta", "1c", 0, 0, 0.5], ["Ta", "2r", 0, 0.5, 0.2507], ["Rh", "1f", 0.5, 0.5, 0], ["Ir", "1h", 0.5, 0.5, 0.5], ["Ir", "2s", 0.5, 0, 0.2486]], "relaxed_in": "r²SCAN", "starting_structure": "a calculated one from the Alexandria database"}, "ground_state": {"method": "r²SCAN", "program": "our DFT code", "energy_above_hull_meV_per_atom": 18, "magnetic_order": "none"}, "run_times": {"this_property": ["Our DFT code, r²SCAN single point with Bader charges (8 atoms, 700 k-points): 34 s on 4 vCPUs (AMD EPYC)."]}}